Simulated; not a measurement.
{"formula": "MgZnSe2", "space_group": "Pmn2_1", "property": "point defect", "of": {"defect": "interstitial Mg"}, "method": {"name": "HSE06 supercell at one k-point, with the atoms held where r²SCAN+rVV10 left them after a search in PBEsol, and corrected for its size", "program": "VASP 6.6.1, with our DFT code for the band gap and the permittivities, and pydefect 0.10.1 for the correction", "known_error": "This sort of defect wasn't checked systematically, but donors' levels deeper than 0.1 eV were 0.3 eV from measured ones on average, and anion vacancies' 0.5 eV."}, "notes": ["Charges from +2 to −2 were calculated, in a supercell of 48 atoms whose images lie 9.8 Å apart. There, at one mean-value k-point, away from Γ, VASP relaxed 27 defect structures with PBEsol, and then, with r²SCAN+rVV10, the best at each charge that the defect held. A relaxation stops, often at its first step in the second functional, once it is predicted to gain under 4 meV more in the first or 8 meV in the second, and that gain is counted. One that runs out of steps may have up to 50 meV left. The size correction (after Kumagai and Oba) uses a static permittivity of 7.6 to 8.2 by axis.", "Only its likeliest places were calculated, so a lower one may have been missed. Only the nearest neighbours are listed, so longer bonds may be left out.", "The remaining notes are on the crystal's structure and ground state.", "The gap in r²SCAN+rVV10 is typically 20 to 30% too narrow, by our tests."], "caution": "Some of these results are doubtful; see the notes after them.", "structure": {"cell": {"a": 4.079, "b": 7.131, "c": 6.657}, "sites": [["Mg", "2a", 0, 0.0864, 0], ["Zn", "2a", 0, 0.4209, 0.499], ["Se", "2a", 0, 0.0958, 0.6168], ["Se", "2a", 0, 0.4262, 0.129]], "relaxed_in": "r²SCAN+rVV10", "starting_structure": "a calculated one from the Alexandria database"}, "values": {"host_band_gap_eV": 3.01, "stable_charges": [2, 0], "transition_levels": [{"charges": "+2/0", "above_valence_band_eV": 2.05, "below_conduction_band_eV": 0.95}]}, "ground_state": {"method": "r²SCAN+rVV10", "program": "our DFT code", "energy_above_hull_meV_per_atom": 27, "magnetic_order": "none"}, "notes_on_the_results": {"notes": ["VASP then ran HSE06 on three of the defect's structures and on the perfect cell, with the atoms held. Those are the states that were stable in r²SCAN or might become so, and the hybrid hasn't tested any other charge. The valence-band top is the perfect cell's highest level, moved by r²SCAN's step from its k-point to the true top, and the gap of 3.0 eV is HSE06's by our DFT code.", "As the Fermi level rises through the gap, the defect's charge goes from +2 to 0. (+2/0) lies 2.05 eV above the valence-band top and 0.95 eV below the conduction-band bottom. It takes more than one electron at once (negative U), and there the charge +1 lies 0.12 eV higher. No negative state was found to be stable in the gap.", "Counting from the valence-band top, the study from r²SCAN+rVV10's energies, in the same gap, has (+2/0) at 1.93 eV.", "At a charge of +2, it has 6 Se at 2.72 to 2.96 Å, 3 Zn at 2.82 to 3.30 Å and 1 Mg at 2.97 Å. At a charge of 0, it has 4 Se at 2.54 to 2.60 Å and 1 Zn at 3.05 Å, and one Zn atom has moved 3.1 Å away from it.", "At charges of +2, 0 and −2, six of the structures began with this Mg exchanged with a nearby Zn. Low-lying results were relaxed at neighbouring charges too. The promising ones were relaxed with r²SCAN+rVV10 too, and were to count only where they lay over 0.05 eV below the best other structure. In VASP's runs with r²SCAN+rVV10, those led to a lower structure than the rest of the search did, by 0.59 eV at +1 and 2.18 eV at 0. At +1 and 0 this Mg has taken the place of one Zn, and lies 0.05 Å from that site. So the defect is there really Mg on Zn's site, with an interstitial Zn 3.05 to 3.16 Å away. At 0 that Zn has 2 Zn at 2.71 to 2.74 Å, 4 Mg at 2.77 to 3.12 Å and 6 Se at 2.82 to 3.20 Å. No barrier between the forms was calculated, so a higher one may persist, with other levels. Not every stable charge has that form, and a level between two forms holds only in equilibrium, since the atoms have to change places. Once this Mg has the site of one Zn, and that atom lies about 4.4 Å away or more, the two are taken as separate defects, and aren't counted here. Those may together cost less.", "HSE06 often makes so wide a gap too narrow, by a few tenths of an eV or, in the widest, by over 2 eV, so levels may lie further from one edge or both than is given, and one just inside the true gap may be missed.", "Another form of this crystal is 3 meV per atom lower, so this one may be unstable to a distortion that this supercell can't hold."]}, "run_times": {"this_property": ["Our DFT code, r²SCAN single point, 2 runs (8 atoms): 9 s (54 k-points) and 15 s (192 k-points) on 4 vCPUs (AMD EPYC).", "Our DFT code, r²SCAN single point with band energies, 3 runs (8 atoms): from 8 s (54 k-points, bands at 4 k-points) to 15 s (108 k-points, bands at 4 k-points) on 4 vCPUs (AMD EPYC), summing to 37 s.", "Our DFT code, HSE06 single point (8 atoms, 54 k-points): 28 s on 16 vCPUs (AMD EPYC).", "Our DFT code, r²SCAN DFPT Γ-point phonons, permittivity and Born charges with their ground state (8 atoms, 90 k-points, further k-points of its own for the field's response): 63 s on 16 vCPUs (AMD EPYC).", "pydefect, finite-size charge corrections, 31 runs: 2 to 5 s each on 4 vCPUs, summing to 87 s.", "Its runs, timed or not, include those on the perfect crystal, and the semilocal search for the defect's structures."]}}